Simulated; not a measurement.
{"material": "amorphous Al₀.₈Er₀.₂O₁.₅ on SiGe₃", "family": "amorphous insulators on silicon, germanium and other cubic channels", "design": {"channel": "SiGe3", "host": "Al", "guest": "Er", "share": 0.2, "nitrogen": 0}, "what": "band alignment of amorphous Al₀.₈Er₀.₂O₁.₅ and SiGe₃(001), as the mean of 10 stacks", "method": "A stack is periodic, with two abrupt interfaces on SiGe₃(001), and has no native oxide, interlayer or hydrogen. No fixed charge is added. The insulator has just enough extra anions to take the electrons of the faces' cut bonds. The channel is an unstrained, ordered cell of eight atoms, and not a random alloy. The insulator was melted and quenched between the faces by the learned potential PET-MAD, with every mass set to 25 u, under restraints that keep the channel whole, its back bonds free of anions, the anions apart and the film unpolarised. Then r²SCAN relaxed it for up to about eight steps at one k-point, with the channel's inner planes held, and lined up the two sides by the potentials at their atoms. The insulator's edges are medians over 6 cells of the glass alone, which PET-MAD quenched and r²SCAN relaxed. They are from PBE0 with 1/ε∞ of exact exchange, in one snapshot of PET-MAD's zero-point and 300 K vibrations. The channel's edges are HSE06's at r²SCAN's lattice, with the valence edge raised as spin–orbit coupling raises r²SCAN's. The code is our DFT code, but for the channel's lattice and spin–orbit shift and the glass's ε∞, which are VASP's. VASP is version 6.6.1, in our patched build r9 for the channel, and our patched build r10 for the permittivity. Stacks and cells of the glass are tested by their structures, with limits of our own, and those that fail are left out of the means. A stack fails if no chain of bonds leads through its insulator, if it holds a molecule of N₂, or if it partly crystallised. A cell of the glass fails for either of the last two reasons, and also counts as partly crystallised if neighbouring cations' bond-order vectors q₆ overlap by over 0.5 on average. One with a bond between two anions is also run in r²SCAN on 2×2×2 k-points, and fails unless it has a gap of at least 0.5 eV there. Any that fail several tests are counted under only one. The method's own check against measurements was made without these tests. In 1 of the 6 cells of the glass that count, the relaxation stopped with a force of over 0.1 eV/Å left. The largest is 0.16 eV/Å. PET-MAD gives forces in two ways, as the gradient of its energy and by a quicker direct prediction, which needn't agree with it. The glass alone was quenched with the gradient. The stacks, and the glasses in the method's own check against measurements, were quenched with the direct forces. On average, the middles of the stacks' films are 92% as dense as the glass. In 2 of the 10 stacks that count, the potential bends inside the channel as if that had lost electrons to the film. The optical permittivity is from r²SCAN in VASP.", "check_against_measurements": {"summary": "This method failed its check, against internal photoemission from one group on 12 channels and photoemission from seven groups on silicon. Between channels, a change in the insulator's conduction edge over the channel's valence edge was 0.68 eV off (root mean square), where 0.5 was allowed and predicting no change gives 0.70. A change of insulator was 0.69 eV off for electrons, against 0.64, and 0.87 for holes, against 0.92. Without silica, both were about twice as far off as predicting no change. Against internal photoemission, the conduction edges of insulators other than silica lay 0.5 eV too low on silicon, on average, and 0.5 eV too high on germanium. Barriers for holes were 0.7 eV too high on average, and Al₂O₃'s and HfO₂'s on silicon 0.9 to 2.3 eV too high. Nine of the alloy channels weren't compared, SiGe among them. The channel's gap, which the barrier for electrons subtracts, is unchecked, as are the density, the permittivity and the bonds.", "properties": {}}, "known_limit": "Where our DFT code holds a lanthanide's 4f shell in the core, it uses pslibrary's PAW files with an added f projector. That projector was set by agreement with VASP, so a repeat in VASP isn't wholly independent.", "caveats": ["The potential feels no long-range field, and it sets where the ions near the interface end up, and so the interface's dipole. Melting eight pairs again in r²SCAN moved their mean barriers by up to 0.7 eV, and the standard errors leave that out.", "A stack has a gap if r²SCAN gives it over 0.3 eV at its one k-point. The others are averaged in, and the mean is unsound if they are the majority.", "The learned potential treated Er as Y. DFT has Er with its 4f shell in the core, so the edges leave out any 4f levels.", "By our own rule, a cell is partly crystallised if its cations' strongest Bragg peak is over half a perfect crystal's. Glassy ones have 0.15 to 0.4 of it, and some lie between.", "The hybrid's gaps of these glasses can miss those of real films by about 2 eV either way. Silica's is 9.9 eV against a measured 8.9 (Afanas'ev and Stesmans, 2000)."], "percent_of_stacks_with_a_gap": 90.0, "channel_gap_ev": 0.817, "values": {"electron_barrier_ev": 2.293, "hole_barrier_ev": 3.639, "insulator_gap_ev": 6.75, "density_g_cm3": 4.313, "optical_permittivity": 2.882}, "standard_errors_of_sampling": {"electron_barrier_ev": 0.142, "hole_barrier_ev": 0.152, "insulator_gap_ev": 0.101, "density_g_cm3": 0.037, "optical_permittivity": 0.018}, "standard_deviation_between_stacks_ev": 0.431, "with_the_glass_edges_from": {"r2scan": {"electron_barrier_ev": 1.522, "hole_barrier_ev": 1.959}, "hse06": {"electron_barrier_ev": 1.773, "hole_barrier_ev": 2.772}, "dielectric_dependent_pbe0_at_rest": {"electron_barrier_ev": 2.398, "hole_barrier_ev": 3.812}}, "tests_of_the_structures": {"stacks": {"calculated": 10, "passed": 10}, "cells_of_the_glass": {"calculated": 6, "passed": 6}}, "definitions": "The barrier for holes is the channel's valence edge less the insulator's, and that for electrons is the insulator's conduction edge less the channel's. By our own rule, the glass's valence edge passes over one filled level for every 20 anions, which in oxides usually puts it 0.2 to 0.7 eV under the highest, and with nitrogen can put it further. Its conduction edge passes over up to as many empty levels that are spread over fewer than ten atoms.", "run_times": ["r²SCAN and HSE06 on the channel's crystal in our DFT code (8 atoms): 227 s on 16 vCPUs (AMD EPYC).", "melt and quench of the insulator on the channel with PET-MAD, 10 runs (244 atoms): 983 to 1,603 s each on 16 vCPUs (AMD EPYC, Intel Xeon).", "r²SCAN relaxation of the stack in our DFT code, 10 runs (244 atoms): 220 to 540 s each on 16 vCPUs (AMD EPYC, Intel Xeon).", "melt, quench and vibrations of the glass with PET-MAD, on its energy's gradient, 6 runs (115 atoms): 2,101 to 4,535 s each on 4 vCPUs (AMD EPYC, Intel Xeon).", "r²SCAN relaxation of the glass in our DFT code, 6 runs (115 atoms): 203 to 601 s each on 16 vCPUs (AMD EPYC, Intel Xeon).", "levels of the glass in our DFT code, once with HSE06 and twice with dielectric-dependent PBE0, 6 runs (115 atoms): 159 to 315 s each on 16 vCPUs (AMD EPYC, Intel Xeon)."]}